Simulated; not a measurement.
{"formula": "NaIO2F2", "space_group": "Cmcm", "property": "orbital make-up of the electronic states", "method": {"name": "r²SCAN, with Löwdin's projections of the states", "program": "our DFT code", "known_error": "In our tests on 61 crystals, our DFT code and VASP agreed within 0.05 eV on a centre and 1 point on a share nine times in ten, but another choice of orbitals often changes a share by 10 to 60% of itself, and typically moves a centre by 0.1 eV, or by 0.3 for an early metal's d and 0.7 for a metal's p."}, "notes": ["Our DFT code projects the states on free atoms' orbitals, made orthogonal by Löwdin's method, and our own script averages over energy, so counts and shares are approximate.", "A shell's centre is the mean energy of the middle 80% of its filled states, over all its element's atoms, and its marks are the means around their 10% and 90% points. Its count includes its share of the bonds, so a formally empty shell has one too.", "What a shell has below the lowest energy that is counted, as in the 2s bands of N, O and F, is left out, so its count can be short.", "Energies are from the valence-band top, and states are counted down to −12 eV. A shell may have gaps between its marks, so its centre is a mean and needn't be a level. Weight in a distant band can pull a mark far out, and the centre too.", "The shares of the highest filled and the lowest empty state are means over any states that are degenerate with them. Those within 0.3 eV can differ, since a flatter band nearby can outweigh that state.", "The rest of the states lies in shells that aren't named, such as most elements' outer s, or in no orbital, as between the atoms. Most metals' empty p shells aren't projected on, so their neighbours' counts and shares take in part of that weight.", "These states are calculated without spin–orbit coupling, which would split I 5p.", "The remaining notes are on the crystal's structure and ground state.", "The gap of a halide in r²SCAN is typically 25 to 35% too narrow, by our tests."], "structure": {"cell": {"a": 6.965, "b": 7.29, "c": 7.343}, "sites": [["Na", "4a", 0, 0, 0], ["I", "4c", 0, 0.464, 0.25], ["O", "8f", 0, 0.3112, 0.0606], ["F", "8g", 0.2073, 0.9642, 0.25]], "relaxed_in": "r²SCAN", "starting_structure": "a measured one from the Crystallography Open Database"}, "values": {"filled_shells": {"I 5p": {"electrons_per_atom": 2.2, "centre_eV": -4.72, "lower_mark_eV": -7.2, "upper_mark_eV": -1.3}, "O 2p": {"electrons_per_atom": 4.9, "centre_eV": -1.58, "lower_mark_eV": -4.8, "upper_mark_eV": -0.3}, "F 2p": {"electrons_per_atom": 5.6, "centre_eV": -3.11, "lower_mark_eV": -5.6, "upper_mark_eV": -1.7}}, "shares_within_0.3_eV_of_the_valence_band_top_percent": {"O 2p": 84, "F 2p": 6, "I 5p": 4, "the rest": 7}, "shares_within_0.3_eV_of_the_conduction_band_bottom_percent": {"I 5p": 57, "F 2p": 19, "O 2p": 14, "the rest": 10}, "shares_of_the_highest_filled_state_percent": {"O 2p": 78, "F 2p": 9, "I 5p": 4, "the rest": 9}, "shares_of_the_lowest_empty_state_percent": {"I 5p": 59, "F 2p": 19, "O 2p": 13, "the rest": 9}}, "ground_state": {"method": "r²SCAN", "program": "our DFT code", "energy_above_hull_meV_per_atom": 0, "magnetic_order": "none"}, "run_times": {"this_property": ["Our DFT code, r²SCAN single point with density of states (12 atoms, 100 k-points, 968-point k-mesh for the density of states): 12 s on 16 vCPUs (AMD EPYC)."]}}